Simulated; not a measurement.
{"formula": "In2Te5", "space_group": "Cc", "property": "surface energy and band edges", "of": {"face": "(0 1 0)", "termination": "Te, with Te at 0.61 Å and Te at 2.45 Å beneath it as cut"}, "method": {"name": "r²SCAN+rVV10 on a slab, with HSE06 for the band edges that are marked so", "program": "dft", "known_error": "In our tests on ten faces, ionisation energies were on average 0.4 eV off in HSE06 and 0.8 in r²SCAN, and up to 1.1 and 1.7 too low (MgO), and seven faces' affinities 0.3 and 0.4 eV off on average, and up to 0.9 and 1.2; the surface energy is untested."}, "notes": ["Layers, chains or molecules can stay where the learned potential left them, with forces under the limit, so the outer atoms' moves are unsure.", "The cut isn't flat, but goes round some atoms.", "The cut breaks 6.8 Te–Te (2.91 to 3.23 Å) bonds per nm², for the two new faces together.", "The slab is bare and stoichiometric. A learned potential (PET-OMat) chose its cut and starting positions, from which r²SCAN+rVV10 relaxed it, with its middle held. A reconstruction may have been missed.", "The values leave out spin–orbit coupling.", "The remaining notes are on the crystal's structure and ground state.", "Without spin–orbit coupling, a narrow gap in r²SCAN+rVV10 of a compound of Sb, Te, Hg or Tl can be too wide as well as too narrow."], "caution": "Some of these results are doubtful; see the notes after them.", "values": {"surface_energy_J_per_m2": 0.31, "ionisation_energy_eV": 5.3, "electron_affinity_eV": 4.23, "ionisation_energy_hse06_eV": 5.44, "electron_affinity_hse06_eV": 4.09, "gap_at_face_eV": 1.07, "tensile_surface_stress_averaged_over_directions_N_per_m": 0.2, "outer_atoms_move_out_from_slab_middle_A": {"Te": -0.69}}, "structure": {"cell": {"a": 4.338, "b": 16.612, "c": 13.643, "beta": 91.4}, "sites": [["In", "4a", 0, 0.0025, 0], ["In", "4a", 0.0141, 0.3848, 0.1695], ["Te", "4a", 0.0149, 0.0099, 0.7114], ["Te", "4a", 0.0264, 0.3064, 0.5896], ["Te", "4a", 0.4625, 0.3408, 0.4364], ["Te", "4a", 0.4863, 0.2699, 0.7405], ["Te", "4a", 0.4949, 0.1026, 0.4582]], "relaxed_in": "r²SCAN+rVV10", "starting_structure": "a calculated one from the Materials Project", "slab": {"atoms": 42, "thickness_A": 24.9, "surface_cell": {"a": 4.34, "b": 13.64, "gamma": 88.6}}}, "ground_state": {"method": "r²SCAN+rVV10", "program": "dft", "energy_above_hull_meV_per_atom": 0, "magnetic_order": "none"}, "notes_on_the_results": {"notes": ["Relaxing forms new Te–Te bonds of 2.83 Å in place of severed ones.", "It moves Te atoms by up to 1.9 Å, so the values are of a face that has rearranged, and may no longer end as it was cut."]}, "run_times": {"this_property": ["The learned potential PET-OMat, first guess at the structure, which DFT may not use (14 atoms): 10 s on 4 vCPUs (AMD EPYC).", "The learned potential PET-OMat, screening and relaxations of candidate slabs, 2 runs (at most 128 atoms): 62 s (1 face) and 6.1 min (14 faces) on 16 vCPUs (AMD EPYC).", "r²SCAN+rVV10 single point, 5 runs (cell with vacuum): from 20 s (14 atoms, 15 k-points) to 1.7 min (28 atoms, 15 k-points) on 16 vCPUs, summing to 6.0 min.", "r²SCAN+rVV10 single point, 4 runs: from 33 s (14 atoms, 30 k-points) to 2.9 min (28 atoms, 3 k-points, cell with vacuum) on 4 vCPUs, summing to 6.0 min.", "r²SCAN+rVV10 relaxation in a fixed cell, 4 runs (8 k-points, cell with vacuum): from 43 s (14 atoms, 3 steps) to 7.3 min (42 atoms, 7 steps) on 16 vCPUs (AMD EPYC), summing to 16 min.", "r²SCAN+rVV10 single point with band energies, 2 runs (cell with vacuum): 2.2 min (28 atoms, 15 k-points, bands at 35 k-points) and 4.9 min (42 atoms, 10 k-points, bands at 26 k-points) on 16 vCPUs (AMD EPYC).", "r²SCAN+rVV10 single point with band energies, 2 runs (14 atoms, bands at 1 k-point): 29 s (20 k-points) and 39 s (45 k-points) on 4 vCPUs (AMD EPYC).", "HSE06 single point with band energies (14 atoms, 45 k-points, bands at 6 k-points): 7.3 min on 32 vCPUs (AMD EPYC).", "HSE06 single point, 2 runs (cell with vacuum): 2.4 min (14 atoms, 6 k-points) and 5.5 min (28 atoms, 3 k-points) on 16 vCPUs (AMD EPYC).", "Together these used 16 vCPU-hours.", "These runs were for 2 cuts of its faces together."]}}